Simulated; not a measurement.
{"formula": "Y4Ni2Zn3", "space_group": "P2/m", "property": "plasma frequency and Fermi velocity", "method": {"name": "r²SCAN", "program": "The DFT code and BoltzTraP2 26.3.1", "known_error": "In our tests on 28 metals, its plasma frequencies missed the measured ones by 13% in the median and were mostly too high, most of all in the magnets Fe and FeSn, at 1.7 and 2.6 times the measured."}, "notes": ["BoltzTraP2 interpolated the bands from 2288 irreducible k-points. The sums over the Fermi surface are at 300 K, without spin–orbit coupling. The plasma frequency is Drude's, unscreened. All electrons are taken to have one mean free path λ, which isn't calculated. Correlations that make electrons heavier are left out."], "values": {"plasma_frequency_eV": 3.52, "rms_fermi_velocity_1e5_m_per_s": 3.95, "resistivity_times_mean_free_path_1e-16_ohm_m2": 16.9, "lowest_plasma_frequency_eV": 2.77, "highest_plasma_frequency_eV": 4.23, "resistivity_times_mean_free_path_along_best_axis_1e-16_ohm_m2": 12.9, "resistivity_times_mean_free_path_along_worst_axis_1e-16_ohm_m2": 24.5}, "structure": {"cell": {"a": 7.039, "b": 3.574, "c": 7.627, "beta": 105.55}, "sites": [["Y", "2m", 0.078, 0, 0.7191], ["Y", "2m", 0.3915, 0, 0.2064], ["Ni", "2n", 0.3405, 0.5, 0.8947], ["Zn", "1b", 0, 0.5, 0], ["Zn", "2n", 0.3075, 0.5, 0.5214]], "relaxed_in": "r²SCAN", "starting_structure": "a calculated one, made by putting other elements into a structure from the Materials Project or the Crystallography Open Database and relaxing it with the learned potential PET-OMat"}, "ground_state": {"method": "r²SCAN", "program": "dft", "energy_above_hull_meV_per_atom": 28, "magnetic_order": "none"}, "notes_on_the_results": {"notes": ["The plasma frequency is 4.23 eV along b, 3.41 at 10° from [101] and 2.77 at 15° from [10−1], with a root mean square of 3.52. On their own k-mesh, these sums have 0.62 states per eV and atom at the Fermi level.", "The resistivity times λ is 12.9 × 10⁻¹⁶ Ω m² along b, 16.9 at 10° from [101] and 24.5 at 15° from [10−1], with a harmonic mean of 16.9."]}, "run_times": {"this_property": ["r²SCAN single point with band energies, 8 runs (9 atoms, 240 k-points): from 8 s (bands at 113 k-points) to 30 s (bands at 1,144 k-points) on 16 vCPUs (AMD EPYC), summing to 2.5 min.", "BoltzTraP2, band interpolation and Boltzmann transport, 4 runs (9 atoms, 8 bands): from 4 s (113 irreducible k-points) to 27 s (2,288 irreducible k-points) on 4 vCPUs (AMD EPYC), summing to 42 s.", "Together these used 43 vCPU-minutes."]}}